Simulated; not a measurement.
{"formula": "Co2MoAl", "space_group": "P4/mmm", "property": "phonon-limited electrical resistivity", "method": {"name": "An attempt at harmonic phonons and their coupling to each spin's electrons by linear response in PBEsol, without spin–orbit coupling", "program": "dft", "known_error": "It leaves out magnons and disorder of the spins, and in our tests it gave 0.24 to 0.79 times the measured resistivities of seven magnets that are ordered at 300 K, and Fe's current a polarisation of 21%, against 77% measured in a film (arXiv:2412.20531)."}, "notes": ["It's in PBEsol since we don't run r²SCAN's linear response on magnets.", "The remaining notes are on the crystal's structure and ground state.", "r²SCAN puts the magnetic metals Cr, Fe and Co too low in energy beside many of their compounds, so one that has been made can seem unstable, most of all where that element is among its competing phases.", "r²SCAN can give a metal moments that are too large, or that the real one lacks, and can choose the wrong order."], "values": {"resistivity_300K_microohm_cm": null}, "structure": {"cell": {"a": 2.754, "c": 6.518}, "sites": [["Co", "2g", 0, 0, 0.2665], ["Mo", "1c", 0.5, 0.5, 0], ["Al", "1d", 0.5, 0.5, 0.5]], "relaxed_in": "r²SCAN", "starting_structure": "a calculated one from the Alexandria database"}, "ground_state": {"method": "r²SCAN", "program": "dft", "energy_above_hull_meV_per_atom": 59, "magnetic_order": "antiferromagnetic"}, "notes_on_the_results": {"notes": ["No value is given. PBEsol loses its moments, so the response would be of another state than the ground state's. Either state may be the real one."]}, "run_times": {"this_property": ["PBEsol single point, 3 runs (8 atoms): from 4 s (100 k-points, spin-polarised) to 11 s (972 k-points, spin-polarised) on 4 vCPUs (AMD EPYC), summing to 20 s.", "PBEsol relaxation (8 atoms, 400 k-points, 6 steps): 6 s on 4 vCPUs (AMD EPYC).", "Together these used 1.7 vCPU-minutes."]}}